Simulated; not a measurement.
{"formula": "Mn2FeReO6", "space_group": "P2_1/c", "property": "orbital make-up of the electronic states", "method": {"name": "r²SCAN+U (U = 1.7 eV on Mn and 2.5 eV on Fe), with Löwdin's projections of the states", "program": "our DFT code", "known_error": "In our tests on eleven compounds of Cr to Ni, VASP's U, which acts on other orbitals than our DFT code's, gave the d states 1 to 9 points more of the valence edge, in one made the lowest empty state another band's, and moved the d states' centre up by up to 0.4 eV and the anion's p down by up to 0.6 in the five where those were compared, while another choice of orbitals often changes a share by 10 to 60% of itself."}, "notes": ["Our DFT code projects the states on free atoms' orbitals, made orthogonal by Löwdin's method, and our own script averages over energy, so counts and shares are approximate.", "A shell's centre is the mean energy of the middle 80% of its filled states, over all its element's atoms, and its marks are the means around their 10% and 90% points. Its count includes its share of the bonds, so a formally empty shell has one too.", "What a shell has below the lowest energy that is counted, as in the 2s bands of N, O and F, is left out, so its count can be short.", "Energies are from the valence-band top, and states are counted down to −12 eV. A shell may have gaps between its marks, so its centre is a mean and needn't be a level. Weight in a distant band can pull a mark far out, and the centre too.", "The U lowers the filled states of the shell that it acts on and raises the empty ones, so these figures depend on its size.", "The shares of the highest filled and the lowest empty state are means over any states that are degenerate with them. Those within 0.3 eV can differ, since a flatter band nearby can outweigh that state.", "The rest of the states lies in shells that aren't named, such as most elements' outer s, or in no orbital, as between the atoms. Most metals' empty p shells aren't projected on, so their neighbours' counts and shares take in part of that weight.", "These states are calculated without spin–orbit coupling, which would split Re 5d.", "The remaining notes are on the crystal's structure and ground state.", "The magnetic orders were compared without spin–orbit coupling, which is strong on Re, and can change which is lowest.", "r²SCAN+U can choose the wrong magnetic order, or give one to a crystal that really has none."], "caution": "The crystal's structure or ground state is in some doubt; see the notes after the results.", "structure": {"cell": {"a": 5.214, "b": 5.349, "c": 9.351, "beta": 124.26}, "sites": [["Mn", "4e", 0.2373, 0.0487, 0.7462], ["Fe", "2a", 0, 0, 0], ["Re", "2d", 0.5, 0, 0.5], ["O", "4e", 0.1315, 0.1819, 0.4417], ["O", "4e", 0.2546, 0.7023, 0.4246], ["O", "4e", 0.3936, 0.0712, 0.2705]], "relaxed_in": "r²SCAN+U (U = 1.7 eV on Mn and 2.5 eV on Fe)", "starting_structure": "a calculated one from the Materials Project"}, "values": {"filled_shells": {"Mn 3d": {"electrons_per_atom": 5.2, "centre_eV": -3.59, "lower_mark_eV": -6.1, "upper_mark_eV": -1.8}, "Fe 3d": {"electrons_per_atom": 6.1, "centre_eV": -4.18, "lower_mark_eV": -7.0, "upper_mark_eV": -0.9}, "Re 5d": {"electrons_per_atom": 4.1, "centre_eV": -5.94, "lower_mark_eV": -8.0, "upper_mark_eV": -0.6}, "O 2p": {"electrons_per_atom": 5.1, "centre_eV": -4.96, "lower_mark_eV": -7.6, "upper_mark_eV": -2.2}}, "shares_within_0.3_eV_of_the_valence_band_top_percent": {"Re 5d": 52, "O 2p": 33, "Mn 3d": 5, "Fe 3d": 4, "the rest": 6}, "shares_within_0.3_eV_of_the_conduction_band_bottom_percent": {"Re 5d": 53, "O 2p": 33, "Mn 3d": 4, "Fe 3d": 4, "the rest": 6}, "shares_of_the_highest_filled_state_percent": {"Re 5d": 52, "O 2p": 36, "Mn 3d": 5, "Fe 3d": 1, "the rest": 6}, "shares_of_the_lowest_empty_state_percent": {"Re 5d": 59, "O 2p": 27, "Mn 3d": 4, "the rest": 10}}, "ground_state": {"method": "r²SCAN+U", "program": "our DFT code", "energy_above_hull_meV_per_atom": 58, "magnetic_order": "antiferromagnetic"}, "notes_on_the_results": {"notes": ["The remaining notes are on the crystal's structure and ground state.", "The electrons with a U may settle in several states, and this is the lowest that a search found in this cell.", "The crystal has moments on Re, which has no U, and in our tests on such compounds so narrow a gap in r²SCAN+U was typically a seventh of HSE06's."]}, "run_times": {"this_property": ["Our DFT code, r²SCAN+U single point with density of states (20 atoms, 144 k-points, 847-point k-mesh for the density of states, spin-polarised): 3.6 min on 16 vCPUs (AMD EPYC)."]}}